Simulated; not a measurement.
{"formula": "SrWO4", "space_group": "I4_1/a", "property": "the band gap in LAK, TASK, mTASK or HLE17, semilocal stand-ins for a hybrid", "method": {"name": "a meta-GGA made for gaps, starting from the crystal as relaxed in r²SCAN", "program": "VASP 6.6.1", "settings": {"functional": "LAK"}, "run_in": "LAK", "in_general": "Each meta-GGA is self-consistent on the ground state's structure and magnetic order, without spin–orbit coupling. In our tests against measured gaps, mean errors for s–p semiconductors and wide-gap insulators were: TASK +0.1 and −0.5 eV, mTASK +0.4 and +0.5, LAK −0.2 and −2.4, HLE17 −0.3 and −1.7, and r²SCAN −0.6 and −2.5. All were low for oxides with empty d shells, and TASK averaged −0.7 in oxides and fluorides. VASP gives the levels, and our own scripts find the band edges. Any check in GPAW calls Libxc through a wrapper of our own for LAK and HLE17, and makes some of its PAW files afresh."}, "values": {"band_gap_in_LAK_in_eV": 5.16, "excess_of_the_least_direct_gap_over_the_band_gap_in_LAK_in_eV": 0}, "structure": {"origin_choice": 2, "cell": {"a": 5.431, "c": 11.93}, "sites": [["Sr", "4a", 0, 0.25, 0.125], ["W", "4b", 0, 0.25, 0.625], ["O", "16f", 0.1411, 0.015, 0.7076]], "relaxed_in": "r²SCAN", "starting_structure": "a calculated one from the Materials Project"}, "notes_on_the_results": {"notes": ["Band gap in LAK, by VASP, on the structure that r²SCAN gave: 5.16 eV, direct, at Γ.", "Band gap in r²SCAN itself, by our DFT code in the ground state: 4.97 eV, direct, at Γ."]}, "run_times": {"this_calculation": ["VASP, LAK ground state and band-edge search (12 atoms, 75 k-points): 2.2 min on 16 vCPUs (AMD EPYC)."]}}